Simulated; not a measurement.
{"material": "amorphous Ge₂₈Sn₁₁Te₆₁", "family": "selector and phase-change alloys", "design": {"base": "Te", "second": "Sn", "second_percent": 11, "third": "Ge", "third_percent": 28, "fourth": null, "fourth_percent": 0}, "nominal_atomic_percent": {"Ge": 28.0, "Sn": 11.0, "Te": 61.0}, "method": "One cell of this glass, which learned potentials quenched from the melt and DFT then relaxed. One cell's values scatter about the glass's. The melts were cooled under a load, which was chosen to bring six trial glasses near their measured densities. So fast a quench leaves more disorder than a real glass has, and the composition may really crystallise or unmix. The cells were relaxed in r²SCAN+rVV10 at one k-point, without spin, first by VASP and then more tightly by our DFT code, which moved this cell's atoms by up to 0.03 Å. The density, the neighbours, the spectrum and HSE06's levels are our DFT code's, of the cells as it left them. The moduli, the formation energy and any dielectric constant are VASP's, of the cells as VASP had left them. A cell counts as relaxed if no force is over 0.15 eV/Å. A learned potential proposes how the ions follow a strain or a field, and directions in which it slides are pinned. That can leave one cell's modulus a fifth too high. The moduli are Voigt's averages, an upper bound. Neighbours are counted within 0.4 Å of the sum of their covalent radii but not across four-membered rings, and their means are over the atoms. The mean bond length averages each kind of bond's median. The formation energy is from the elements' crystals and molecules, whose runs had their own cutoff and k-meshes, with no correction. The electrons' responses are plain r²SCAN's. The spectrum is our DFT code's, of independent electrons on a 2×2×2 mesh, with the empty bands raised by HSE06's shift. Tauc's line is fitted where α is 100,000 to 400,000 per cm. The index is at 1550 nm, from that spectrum alone. The index leaves out the defects' absorption, below the Tauc gap or under 0.25 eV in r²SCAN. A nearly gapless cell's index can be a fifth from the others'. In plain r²SCAN this cell's gap is 0.32 eV at Γ, but 0.09 eV on the spectrum's mesh, so a gap at Γ overstates its band gap.", "check_against_measurements": {"summary": "Against measurements on chalcogenide films and glasses, this method's mean error, and its root-mean-square error in a change, were: density 3% low and 4% (32 cases, and 1 with no value); Young's modulus 14% low and 20% (32 cases); index 7% high and 11% (18 cases); dielectric constant κ 4% high and 24% (8 cases, and 2 with no value); Tauc gap 22% low and 29% (27 cases). Over amorphous materials of all sorts, they were 1% high and 2% for 50 bond lengths, and 1% high and 13% for 53 coordination numbers. Between like materials the Tauc gap did no better than predicting no change. There were too few cases to judge dielectric constant κ. No formation energy or thermal conductivity was compared. The check didn't have our DFT code's relaxation, spectra and levels, so the errors with those are untested.", "properties": {"density": {"bar": "met", "least_change_taken_as_resolved": "10%"}, "Young's modulus": {"bar": "missed, with an error in a change of 20%, against a bar of 13% and 44% for predicting no change", "least_change_taken_as_resolved": "22%"}, "refractive index": {"bar": "missed, with an error in a change of 11%, against a bar of 3.5% and 22% for predicting no change", "least_change_taken_as_resolved": "13%"}, "mean bond length": {"bar": "missed, with an error in a change of 2.7% among films, against a bar of 2% and 22% for predicting no change", "least_change_taken_as_resolved": "4%"}, "mean coordination number": {"bar": "missed, with an error in a change of 13% (15% among films), against a bar of 10% and 69% for predicting no change", "least_change_taken_as_resolved": "17%"}}, "failed": {"Tauc gap, between like materials": "an error in a change of 29%, against a bar of 9% and 24% for predicting no change"}}, "atoms_in_the_cell": {"Ge": 28, "Sn": 11, "Te": 61}, "density_g_per_cm3": 5.576, "youngs_modulus_gpa": null, "mean_coordination": 2.78, "mean_bond_length_angstrom": 2.777, "formation_energy_ev_per_atom": 0.014, "refractive_index": 4.489, "tauc_gap_ev": 0.415, "bulk_modulus_gpa": null, "shear_modulus_gpa": null, "hse06_gap_between_levels_at_gamma_ev": 0.45, "failures": ["It gave no response to a field. As VASP had left it, its gap in r²SCAN is under 0.25 eV, which is too narrow for a finite field."], "structure_from_the_learned_potential": {"cubic_cell_side_angstrom": 14.783, "positions_angstrom": {"Ge": [[4.05, 1.654, 5.631], [2.283, 7.078, 1.118], [13.018, 6.876, 1.302], [14.187, 10.444, 9.619], [13.158, 5.245, 13.231], [11.821, 1.872, 14.646], [6.821, 8.54, 1.743], [1.839, 1.908, 9.298], [14.085, 10.556, 5.857], [2.078, 3.126, 2.366], [2.639, 9.436, 7.508], [5.842, 5.529, 0.442], [11.71, 2.557, 10.257], [9.93, 13.532, 5.065], [2.819, 12.14, 14.202], [7.156, 9.852, 7.986], [14.404, 14.367, 9.754], [6.647, 1.806, 3.408], [11.011, 13.296, 1.513], [7.711, 6.052, 9.295], [4.565, 7.396, 7.484], [10.003, 9.441, 11.711], [6.014, 2.575, 8.963], [4.375, 10.184, 14.243], [10.588, 1.868, 3.524], [10.666, 9.672, 0.884], [14.594, 13.429, 13.54], [7.781, 7.101, 5.541]], "Sn": [[3.512, 5.566, 10.1], [0.277, 10.502, 1.406], [10.942, 13.278, 11.65], [7.123, 12.971, 0.554], [8.236, 1.887, 12.197], [13.287, 4.476, 2.466], [3.889, 10.265, 10.855], [9.294, 6.273, 3.344], [8.706, 2.032, 7.192], [12.298, 7.102, 10.418], [10.646, 10.582, 7.167]], "Te": [[10.533, 3.729, 12.399], [5.293, 12.54, 13.012], [8.773, 10.448, 13.777], [12.75, 0.423, 2.079], [9.57, 6.865, 11.407], [1.718, 8.462, 9.812], [3.351, 5.016, 14.38], [10.667, 7.085, 0.212], [1.986, 3.365, 11.422], [5.886, 8.966, 5.616], [6.178, 0.267, 5.699], [6.119, 4.375, 10.989], [3.526, 3.194, 7.742], [2.27, 14.293, 10.153], [12.95, 8.537, 8.056], [12.336, 4.203, 6.284], [8.919, 9.492, 2.983], [9.679, 0.531, 9.948], [4.952, 14.672, 1.792], [12.537, 12.699, 9.004], [10.506, 4.273, 8.39], [1.713, 14.319, 0.334], [12.58, 9.341, 12.158], [4.344, 3.524, 3.877], [0.462, 2.275, 4.394], [2.787, 12.039, 4.118], [8.185, 12.193, 6.401], [7.125, 3.201, 0.402], [13.406, 0.492, 12.078], [5.256, 10.619, 1.954], [5.239, 0.673, 10.743], [14.28, 1.671, 8.19], [9.308, 14.725, 14.11], [11.234, 0.686, 6.168], [0.968, 8.401, 5.62], [4.715, 11.726, 8.386], [6.286, 5.279, 6.791], [13.148, 8.914, 2.89], [1.293, 5.607, 3.127], [14.304, 3.29, 14.668], [8.775, 14.644, 2.992], [4.795, 1.737, 14.55], [6.641, 13.579, 9.302], [5.653, 6.47, 2.883], [5.959, 8.155, 9.776], [1.182, 11.568, 12.192], [8.565, 3.53, 4.673], [6.97, 7.64, 14.063], [0.082, 7.395, 14.282], [9.274, 11.078, 9.843], [11.5, 11.82, 3.912], [14.155, 4.983, 10.735], [10.436, 3.653, 1.392], [2.697, 9.27, 3.557], [14.771, 12.29, 3.835], [0.989, 11.673, 7.618], [12.792, 11.875, 14.641], [3.215, 7.077, 12.496], [9.281, 7.961, 7.513], [11.886, 6.51, 4.848], [1.97, 0.17, 5.359]]}}, "structure_relaxed_by_dft": {"cubic_cell_side_angstrom": 14.907, "positions_angstrom": {"Ge": [[3.81, 1.386, 5.592], [2.416, 7.246, 1.01], [13.217, 6.979, 1.288], [14.34, 10.606, 9.707], [13.142, 5.306, 13.34], [12.131, 1.98, 0.049], [6.809, 8.579, 1.737], [2.022, 1.783, 9.459], [14.091, 10.67, 5.938], [2.112, 3.206, 2.277], [2.564, 9.554, 7.547], [5.821, 5.551, 0.528], [11.977, 2.942, 10.37], [10.275, 13.709, 4.914], [2.907, 12.315, 14.269], [7.329, 10.089, 7.885], [14.442, 14.628, 10.01], [6.635, 1.676, 3.529], [11.316, 13.58, 1.409], [7.791, 6.127, 8.992], [4.61, 7.837, 7.372], [10.117, 9.544, 11.81], [6.051, 2.424, 8.926], [4.337, 10.261, 14.284], [10.404, 2.262, 4.538], [10.645, 9.623, 0.775], [14.575, 13.494, 13.854], [7.698, 7.365, 5.306]], "Sn": [[3.571, 5.464, 10.107], [0.435, 10.413, 1.508], [11.025, 13.423, 11.785], [7.137, 12.957, 0.643], [8.501, 1.788, 12.233], [13.679, 4.641, 2.52], [4.085, 10.432, 10.774], [9.574, 6.216, 3.144], [8.014, 0.783, 7.379], [12.322, 7.193, 10.497], [10.924, 10.758, 7.503]], "Te": [[10.624, 3.786, 12.612], [5.4, 12.643, 13.124], [8.738, 10.387, 13.871], [13.27, 0.377, 1.923], [9.622, 7.014, 11.407], [1.807, 8.711, 9.955], [3.387, 5.11, 14.434], [10.779, 6.932, 0.343], [2.389, 3.214, 11.565], [5.882, 9.399, 5.578], [5.847, 14.694, 5.482], [6.325, 4.423, 10.691], [3.619, 2.997, 7.706], [2.134, 14.249, 10.378], [13.082, 8.62, 8.177], [12.029, 4.075, 6.267], [8.966, 9.473, 2.946], [9.968, 0.605, 10.008], [4.937, 14.731, 1.818], [12.699, 12.926, 8.991], [10.53, 4.549, 8.582], [1.605, 14.296, 0.538], [12.68, 9.326, 12.35], [4.276, 3.39, 3.989], [0.147, 2.558, 4.094], [2.704, 12.257, 4.343], [8.608, 12.606, 6.533], [7.113, 3.249, 0.441], [13.384, 0.486, 12.403], [5.208, 10.653, 1.884], [5.302, 0.756, 10.841], [14.522, 1.82, 8.452], [9.41, 14.689, 14.152], [11.846, 0.53, 6.045], [0.869, 8.479, 5.669], [4.7, 11.999, 8.304], [6.156, 5.576, 6.748], [13.276, 8.946, 2.938], [1.55, 5.771, 3.056], [14.453, 3.418, 14.769], [9.114, 0.138, 3.003], [4.962, 1.658, 14.656], [6.672, 13.653, 9.53], [5.612, 6.561, 2.935], [6.094, 8.398, 9.684], [1.098, 11.786, 12.384], [8.143, 3.416, 5.353], [6.975, 7.584, 14.211], [0.129, 7.442, 14.355], [9.31, 11.208, 9.981], [11.566, 11.909, 3.583], [14.136, 5.074, 10.841], [10.893, 3.518, 2.158], [2.619, 9.384, 3.62], [14.846, 12.291, 3.823], [0.938, 11.776, 7.652], [12.793, 11.791, 14.823], [3.329, 7.08, 12.433], [9.335, 8.236, 7.318], [12.1, 6.477, 4.806], [1.637, 0.114, 5.232]]}}, "structure_as_vasp_had_left_it": {"cubic_cell_side_angstrom": 14.915, "positions_angstrom": {"Ge": [[3.813, 1.389, 5.594], [2.424, 7.261, 1.011], [13.226, 6.983, 1.281], [14.343, 10.596, 9.729], [13.155, 5.321, 13.342], [12.136, 1.988, 0.033], [6.814, 8.588, 1.731], [2.028, 1.777, 9.471], [14.092, 10.675, 5.948], [2.108, 3.213, 2.27], [2.565, 9.559, 7.557], [5.825, 5.557, 0.517], [12.0, 2.935, 10.38], [10.283, 13.721, 4.915], [2.899, 12.307, 14.285], [7.327, 10.11, 7.892], [14.454, 14.631, 10.023], [6.64, 1.681, 3.525], [11.32, 13.585, 1.404], [7.805, 6.141, 9.004], [4.613, 7.841, 7.38], [10.117, 9.54, 11.811], [6.066, 2.429, 8.939], [4.333, 10.247, 14.294], [10.421, 2.273, 4.551], [10.656, 9.629, 0.77], [14.579, 13.498, 13.867], [7.7, 7.368, 5.314]], "Sn": [[3.588, 5.469, 10.108], [0.441, 10.423, 1.51], [11.026, 13.422, 11.796], [7.146, 12.963, 0.63], [8.496, 1.796, 12.226], [13.68, 4.644, 2.518], [4.083, 10.43, 10.798], [9.573, 6.222, 3.156], [8.034, 0.8, 7.386], [12.311, 7.172, 10.487], [10.932, 10.766, 7.509]], "Te": [[10.629, 3.788, 12.622], [5.398, 12.638, 13.124], [8.743, 10.399, 13.874], [13.281, 0.375, 1.909], [9.61, 7.004, 11.422], [1.799, 8.703, 9.965], [3.383, 5.113, 14.442], [10.783, 6.933, 0.338], [2.386, 3.224, 11.572], [5.884, 9.405, 5.578], [5.855, 14.706, 5.488], [6.339, 4.427, 10.714], [3.626, 3.0, 7.715], [2.139, 14.249, 10.399], [13.083, 8.619, 8.175], [12.054, 4.081, 6.275], [8.974, 9.481, 2.945], [9.979, 0.605, 10.012], [4.952, 14.744, 1.815], [12.704, 12.928, 9.01], [10.534, 4.532, 8.588], [1.607, 14.306, 0.536], [12.683, 9.307, 12.348], [4.275, 3.396, 3.987], [0.148, 2.573, 4.104], [2.702, 12.271, 4.345], [8.616, 12.62, 6.54], [7.121, 3.251, 0.429], [13.385, 0.485, 12.416], [5.21, 10.662, 1.887], [5.317, 0.758, 10.858], [14.533, 1.815, 8.461], [9.398, 14.706, 14.153], [11.86, 0.526, 6.056], [0.867, 8.483, 5.673], [4.71, 11.999, 8.322], [6.156, 5.574, 6.749], [13.282, 8.949, 2.939], [1.545, 5.782, 3.057], [14.464, 3.424, 14.775], [9.125, 0.149, 3.002], [4.956, 1.667, 14.659], [6.689, 13.664, 9.541], [5.621, 6.562, 2.93], [6.101, 8.406, 9.698], [1.091, 11.783, 12.391], [8.148, 3.428, 5.364], [6.969, 7.602, 14.205], [0.132, 7.458, 14.357], [9.311, 11.217, 9.988], [11.572, 11.913, 3.582], [14.153, 5.072, 10.843], [10.901, 3.527, 2.158], [2.621, 9.394, 3.618], [14.847, 12.302, 3.827], [0.935, 11.783, 7.665], [12.794, 11.783, 14.826], [3.315, 7.091, 12.433], [9.34, 8.239, 7.325], [12.12, 6.484, 4.804], [1.632, 0.12, 5.239]]}}, "notes_on_the_results": {"why_null": "Values of youngs_modulus_gpa, bulk_modulus_gpa and shear_modulus_gpa that aren't known to be sound are left out."}, "run_times": ["melt and quench on a learned NEP in LAMMPS, and an anneal on PET-MAD-S 1.6, 6 runs (100 atoms): 833 to 1,293 s each on 4 vCPUs (AMD EPYC).", "r²SCAN+rVV10 relaxation in our DFT code, 6 runs (100 atoms): 69 to 110 s each on 8 vCPUs (AMD EPYC).", "r²SCAN optical spectrum and HSE06 levels in our DFT code, 6 runs (100 atoms): 126 to 319 s each on 16 vCPUs (AMD EPYC)."]}